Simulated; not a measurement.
{"formula": "Cs2Ba3Cu2Sb2S10", "space_group": "C2/m", "property": "point defect", "of": {"defect": "Ba vacancy", "site": ["Ba", "2a", 0, 0, 0]}, "method": {"name": "r²SCAN+rVV10 supercell at one k-point, searched from several starting structures in PBEsol, corrected for its size, and set against HSE06's band edges", "program": "VASP 6.6.1, with our DFT code for the band edges and the permittivity, and pydefect 0.10.1 for the correction"}, "notes": ["Charges from +2 to −4 were calculated, in a supercell of 57 atoms whose images lie 9.9 Å apart. There, at one mean-value k-point, away from Γ, VASP relaxed 31 defect structures with PBEsol, and then, with r²SCAN+rVV10, the best at each charge that the defect held. A relaxation stops, often at its first step in the second functional, once it is predicted to gain under 4 meV more in the first or 8 meV in the second, and that gain is counted. One that runs out of steps may have up to 50 meV left. The size correction (after Kumagai and Oba) uses a static permittivity of 10.0 to 14.6 by axis. Of two sites it is on the one that is lowest at a charge of −2, by 0.37 eV in PBEsol. Its other charges were started only there, and on another site its levels may differ.", "The remaining notes are on the crystal's structure and ground state.", "r²SCAN+rVV10 puts Cu's and Ag's filled d levels too high, so such a compound's gap is typically 0.6 to 1.1 eV too narrow, and can close."], "caution": "Some of these results are doubtful; see the notes after them.", "structure": {"cell": {"a": 16.109, "b": 7.41, "c": 9.362, "beta": 116.67}, "sites": [["Cs", "4i", 0.2888, 0, 0.0665], ["Ba", "2a", 0, 0, 0], ["Ba", "4i", 0.1655, 0, 0.5117], ["Cu", "4h", 0, 0.2923, 0.5], ["Sb", "4i", 0.4336, 0, 0.7772], ["S", "4i", 0.3844, 0, 0.4906], ["S", "8j", 0.063, 0.1448, 0.7359], ["S", "8j", 0.1677, 0.2554, 0.2267]], "relaxed_in": "r²SCAN+rVV10", "starting_structure": "a calculated one from the Open Quantum Materials Database"}, "values": {"host_band_gap_eV": 2.41, "stable_charges": [2, 0, -2], "further_charges_may_be_stable": true, "transition_levels": [{"charges": "+2/0", "above_valence_band_eV": 0.06, "below_conduction_band_eV": 2.35}, {"charges": "0/-2", "above_valence_band_eV": 0.49, "below_conduction_band_eV": 1.93}], "formation_energy_with_fermi_level_at_valence_band_top_eV": {"+2": 1.59, "+1": 1.72, "0": 1.71, "-2": 2.68}, "formation_energy_with_fermi_level_in_mid_gap_eV": 0.27, "growth_for_these_energies": {"favours_the_defect": "most", "chemical_potentials_from_elements_at_0_K_eV": {"Ba": -5.13}, "in_equilibrium_with": ["solid Cs₃SbS₄ from the Materials Project", "solid CuS₂ from the Materials Project", "solid BaSb₂S₄ from the Materials Project", "solid CsBaSbS₄ from Alexandria"]}, "opposite_growth": {"chemical_potentials_from_elements_at_0_K_eV": {"Ba": -4.34}, "in_equilibrium_with": ["solid BaS from the Materials Project", "solid Cs₃SbS₄ from the Materials Project", "solid Ba₈Sb₆S₁₇ from the Materials Project", "solid CsCu₂S₂ (structure by analogy)"], "adds_to_formation_energy_eV": 0.79}}, "ground_state": {"method": "r²SCAN+rVV10", "program": "our DFT code", "energy_above_hull_meV_per_atom": 0, "magnetic_order": "none"}, "notes_on_the_results": {"notes": ["Aligned by the mean electrostatic potential, HSE06's valence-band top lies 0.61 eV below r²SCAN+rVV10's, and its conduction-band bottom 0.24 eV above r²SCAN+rVV10's, whose gap is 1.57 eV with the supercell's settings. These values leave out spin–orbit coupling, which hardly changes the ground state's gap. Unless it is said below, a deep level stays put while those edges move, so its depth changes by that edge's shift.", "The level (+2/0) takes more than one electron at once, but there the charge +1 lies 0.07 eV higher, so near that a negative U isn't shown. The level (0/−2) is where those two charges cross, but the charge −1 may be stable between them, since its hole might trap itself in so polar a crystal, and no distortion that would trap it was calculated. The charge of 0 may not be stable at all, since the state at a charge of −1 may lie lower.", "At a charge of −2, its 8 nearest S (at first 3.20 to 3.25 Å away) move about 0.1 Å outwards. At a charge of 0, one S atom nearby moves 1.5 Å towards the site, and then has 1 S at 2.17 Å and 1 Sb at 2.60 Å. At a charge of −4, its 8 nearest S (at first 3.20 to 3.25 Å away) move about 0.1 Å outwards. At a charge of +2, one S atom nearby moves 2.7 Å, into the empty site, and then has 2 S at 2.06 to 2.18 Å, and 5 atoms have between them formed 2 S–S bonds of 2.06 to 2.18 Å and 1 S–Sb bond of 2.92 Å.", "The following capture's numbers are only for information, and aren't settled, since the energy of one of its two charges isn't. At a charge of −4 the defect can capture a hole from the valence-band top, which frees 1.73 eV. Its luminescence isn't settled, since with the atoms held the charge of −3 didn't stay on the defect, so these numbers are only for information. The atoms then move, by 6.7 amu^½ Å in mass-weighted distance, and give 0.62 eV to phonons, so the emission peaks at 1.11 eV. Of that relaxation, 0.07 eV is the correction for the cell's size, mostly for the ions' polarisation beyond it. The motion and its forces are only those within the cell. By the forces that set off that motion, the phonons' mean energy is 9 meV, and so the Huang–Rhys factor is 69. That makes the band 0.17 eV wide at half its height in the cold, and 0.42 eV at 300 K. The two states' parabolas cross 0.50 eV up, which is the classical barrier to capture without light. Any error in HSE06's gap passes into these energies. This capture is at the level (−3/−4), 1.73 eV above the valence-band top and 0.69 eV below the conduction-band bottom. That isn't among the levels above, since the state at a charge of −3 misses being stable by 0.11 eV where it comes nearest. In that state, with one unpaired electron and 67% of the atoms' spin on two S, its 8 nearest S (at first 3.20 to 3.25 Å away) move by up to 0.2 Å outwards.", "At the higher charges, the vacancy's holes can bond the anions around it in many ways. So further starting structures brought those anions together, or moved one towards the empty site. The most promising new structures, if any, were also relaxed in r²SCAN+rVV10, and count where it finds them clearly lower. A still lower one isn't ruled out. That near the valence-band top, and at so high a charge, (+2/0) may not lie in the gap at all, given the error of the correction for the cell's size. Not every starting structure settled in the search for a distortion that traps a hole at a charge of −4, so a lower state at a charge of −3 may have been missed.", "These further numbers aren't settled. A state at a charge of −1 isn't counted, since a carrier might trap itself more deeply. If it is counted, then by r²SCAN+rVV10's own states, at +2, +1, 0, −1, −2, −3 and −4, the metastable (−1/−2) lies 0.34 eV above the valence-band top. A carrier in a wide orbital is counted from its band edge there, and moves with it from r²SCAN to HSE06. The energy of so spread a hole depends on the cell. At its one k-point, the perfect crystal's highest filled level lies 0.06 eV below the valence-band top.", "At a charge of −4, but for the move of the conduction-band bottom to HSE06's, electrons are bound hardly more deeply than in the perfect crystal, if at all, and may lie on the host. So that charge isn't counted. Whether a charge more negative than −2 is stable isn't known, since that turns on an energy that this method can't give.", "These numbers aren't settled, and are only for information. With the Fermi level at the valence-band top, the formation energy came out at 4.62 eV at a charge of −3 and 6.34 eV at −4. Counted from the valence-band top, the runs put the level (−2/−4) at 1.83 eV.", "With the Fermi level less than 1.07 eV below the conduction-band bottom its energy is below zero, so it would form until it had pushed the Fermi level back.", "The level (+2/0) lies inside r²SCAN's own valence band, and would leave the gap if it moved with that edge to HSE06's. By this method, the last hole at a charge of +2 is bound hardly more deeply, if at all, than one that traps itself in the perfect crystal, which gains perhaps 0.16 eV with its self-interaction avoided. So it may belong or pass to the host, and that charge may not be stable. Only the nearest neighbours are listed, so longer bonds may be left out. HSE06 often makes so wide a gap too narrow, by a few tenths of an eV or, in the widest, by over 2 eV, so levels may lie further from one edge or both than is given, and one just inside the true gap may be missed. The edges' error also passes into the formation energies of charged states, and of those with a shallow or localised carrier."], "on_the_method": {"known_error": "This sort of defect wasn't checked systematically, but donors' levels deeper than 0.1 eV were 0.4 eV from measured ones on average, and anion vacancies' 0.6 eV; formation energies were 0.5 eV off for Schottky and Frenkel pairs, nearly all in halides, and a like calculation of neutral oxygen vacancies was 0.8 eV off."}}, "run_times": {"this_property": ["Our DFT code, r²SCAN single point (19 atoms, 3×3×3 k-mesh): 12 s on 4 vCPUs (AMD EPYC).", "Our DFT code, r²SCAN single point (19 atoms, 100 k-points): 11 s on 16 vCPUs (AMD EPYC).", "Our DFT code, r²SCAN single point with band energies, 3 runs (19 atoms, 3×3×3 k-mesh): from 11 s (bands at 17 k-points) to 16 s (bands at 68 k-points) on 16 vCPUs (AMD EPYC), summing to 41 s.", "Our DFT code, HSE06 single point with band energies (19 atoms, 3×3×3 k-mesh, bands at 3 k-points): 3.1 min on 16 vCPUs (AMD EPYC).", "Our DFT code, r²SCAN single point with band energies (19 atoms, 36 k-points, bands at 4 k-points): 32 s on 4 vCPUs (Intel Xeon).", "Our DFT code, r²SCAN DFPT Γ-point phonons, permittivity and Born charges with their ground state (19 atoms, 36 k-points, further k-points of its own for the field's response): 64 s on 16 vCPUs (AMD EPYC).", "pydefect, finite-size charge corrections, 47 runs: 2 to 6 s each on 4 vCPUs (AMD EPYC), summing to 2.0 min.", "Its runs, timed or not, include those on the perfect crystal, and any on an element, but not those behind its hull of competing phases."]}}